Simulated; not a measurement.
{"formula": "Sc3SnB", "space_group": "Pm-3m", "property": "Seebeck coefficient against doping and temperature", "of": {"carriers": "holes"}, "method": {"name": "Boltzmann equation at a constant relaxation time, on r²SCAN's bands with spin–orbit coupling", "program": "The DFT code and BoltzTraP2 26.3.1", "known_error": "In our tests on six undoped semimetals at 300 K, it had the wrong sign in four, and missed the measured coefficients by 9 to 177 μV/K. In later tests with the DFT code on ScAs and WSi₂, whose bands overlap by over 1 eV, it had the right signs, and missed their small coefficients by up to 7 μV/K. Our only test on a doped crystal whose bands overlap by over 0.1 eV in r²SCAN was Cu₃SbSe₄, which is really a semiconductor, and there it missed measured coefficients by up to 340 μV/K."}, "notes": ["BoltzTraP2 interpolated the bands from 391 k-points that symmetry leaves distinct, and misses further points near the edges by about 2 meV.", "Each mass is that of one parabolic band with as many holes and the same conductivity or Seebeck coefficient. Those are of the holes alone, and count the undoped crystal's own among them.", "While one sign of carrier conducts, the coefficient depends on how the relaxation time changes with energy, and not on its length. The second set of values has scattering in proportion to the density of states, which in doped crystals missed measurements by more, nearly always falling short, and sometimes had the wrong sign. Among undoped semimetals it had the measured sign in CoSi, NbP, NbAs, TaAs and ScAs, but on r²SCAN's bands not in Fe₂VAl.", "Doping only moves the Fermi level in the static crystal's bands, which is crude at 10²¹ per cm³. Phonon drag and polarons are left out, and whether the crystal can be so doped or so heated isn't calculated."], "caution": "Some of these results are doubtful; see the notes after them.", "structure": {"cell": {"a": 4.647}, "sites": [["Sc", "3c", 0, 0.5, 0.5], ["Sn", "1a", 0, 0, 0], ["B", "1b", 0.5, 0.5, 0.5]], "relaxed_in": "r²SCAN", "starting_structure": "a measured one from the Crystallography Open Database"}, "values": {"net_doping_per_cm3": [1e+18, 1e+19, 1e+20, 1e+21], "seebeck_coefficient_microvolt_per_K": {"300 K": [36, 37, 37, 25], "600 K": [37, 37, 39, 47], "900 K": [35, 35, 38, 55]}, "seebeck_coefficient_with_scattering_by_density_of_states_microvolt_per_K": {"300 K": [26, 26, 29, 25], "600 K": [18, 18, 22, 36], "900 K": [18, 18, 20, 36]}, "conductivity_over_relaxation_time_1e18_per_ohm_m_s": {"300 K": [47, 47, 49, 67], "600 K": [52, 52, 53, 68], "900 K": [59, 59, 60, 72]}, "undoped_seebeck_coefficient_microvolt_per_K": {"300 K": 36, "600 K": 37, "900 K": 35}, "undoped_seebeck_coefficient_with_scattering_by_density_of_states_microvolt_per_K": {"300 K": 26, "600 K": 18, "900 K": 18}, "undoped_conductivity_over_relaxation_time_1e18_per_ohm_m_s": {"300 K": 47, "600 K": 52, "900 K": 59}, "undoped_carriers_of_each_sign_per_cm3": {"300 K": 3.1e+20, "600 K": 4.7e+20, "900 K": 6.7e+20}, "fermi_level_below_the_valence_band_top_eV": {"300 K": [0.07, 0.07, 0.07, 0.14], "600 K": [0.06, 0.06, 0.07, 0.14], "900 K": [0.06, 0.06, 0.07, 0.14]}, "conductivity_mass_in_electron_masses": {"300 K": [0.34, 0.34, 0.35, 0.47], "600 K": [0.46, 0.46, 0.46, 0.55], "900 K": [0.56, 0.56, 0.57, 0.63]}, "seebeck_mass_in_electron_masses": {"300 K": [2.2, 2.2, 2.2, 1.5], "600 K": [1.9, 1.9, 1.8, 1.6], "900 K": [1.7, 1.7, 1.7, 1.6]}, "highest_power_factor_over_relaxation_time_1e10_W_per_m_K2_s": {"300 K": 6.8, "600 K": 15, "900 K": 22}, "doping_at_that_power_factor_per_cm3": {"300 K": 2e+20, "600 K": 1e+21, "900 K": 1e+21}, "seebeck_coefficient_at_that_power_factor_microvolt_per_K": {"300 K": 37, "600 K": 47, "900 K": 55}, "overlap_of_these_bands_eV": 0.15}, "ground_state": {"method": "r²SCAN", "program": "dft", "energy_above_hull_meV_per_atom": 0, "magnetic_order": "none"}, "notes_on_the_results": {"notes": ["The undoped crystal's own electrons and holes change the coefficient by 10 μV/K or more up to 10²¹ per cm³ at 300 K, up to 10²¹ at 600 K and up to 10²¹ at 900 K, and the second set's often at heavier doping and lower temperature too. Those values hang on the overlap, and on giving electrons and holes the same relaxation time. r²SCAN can close a real gap. HSE06 gives these bands no gap.", "The bands have an overlap of 0.15 eV, against an overlap of 0.16 eV without spin–orbit coupling. A narrow gap or an overlap can change much with the method, and these results with it.", "Within 0.3 eV of their top, the valence bands have maxima at Γ (one valley) and at a point near k = (0.15, 0.14, 0) (12 valleys, 0.01 eV lower). Here k is in the reciprocal axes of the conventional cell. Valleys with a barrier of under 15 meV between them count as one.", "If the real crystal has a gap, even HSE06 may leave it too narrow or closed, since the structure was relaxed without one, which can move the bonds that set it.", "The undoped values hang on the overlap, and the coefficient above all on the assumption that electrons and holes have the same relaxation time.", "The highest power factor is sought among the dopings of 10¹⁷ to 10²¹ per cm³ that give the coefficient the carriers' own sign, and leave the Fermi level within 0.5 eV of the overlap. At 600 and 900 K it is still rising at one of those limits. At 300, 600 and 900 K its coefficient is under 100 μV/K in size, so the carriers' own conduction of heat would leave a poor thermoelectric.", "The remaining notes are on the crystal's structure and ground state.", "Its volume ends 5% larger than in the measured structure from which it began, which is beyond the usual error."]}, "run_times": {"this_property": ["r²SCAN+SOC single point with band energies (5 atoms, 500 k-points, bands at 28 k-points): 14 s on 4 vCPUs (AMD EPYC).", "r²SCAN+SOC single point with band energies, 3 runs (5 atoms, 500 k-points): from 5 s (bands at 55 k-points) to 13 s (bands at 238 k-points) on 16 vCPUs (AMD EPYC), summing to 26 s.", "BoltzTraP2, band interpolation and Boltzmann transport (5 atoms, 9 bands, 391 irreducible k-points): 19 s on 4 vCPUs (AMD EPYC).", "BoltzTraP2, band interpolation and search for valleys (5 atoms, 9 bands, 391 irreducible k-points): 18 s on 4 vCPUs (AMD EPYC).", "Together these used 10 vCPU-minutes."]}}